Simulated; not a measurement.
{"formula": "Cs2CuPdCl6", "space_group": "I4/mmm", "property": "altermagnetism and spin splitting", "method": {"name": "r²SCAN+U+rVV10 (U = 3 eV on Cu)", "program": "dft", "known_error": "Its classing of a given order agreed with a second analysis for all 137 antiferromagnets in our tests, so it is as sure as the calculated order and structure."}, "notes": ["These values belong to the calculated collinear order, which may well not be the real one, and another order would have others.", "In the calculated order, spins are opposed in all of the Pd–Pd pairs at 7.03 Å and in none at 7.09 Å. The real crystal's pattern can be another.", "The remaining notes are on the crystal's structure and ground state.", "r²SCAN+U+rVV10 can choose the wrong magnetic order, or give one to a crystal that really has none."], "caution": "The crystal's structure or ground state is in some doubt; see the notes after the results.", "structure": {"cell": {"a": 7.092, "c": 9.843}, "sites": [["Cs", "4d", 0, 0.5, 0.25], ["Cu", "2a", 0, 0, 0], ["Pd", "2b", 0, 0, 0.5], ["Cl", "4e", 0, 0, 0.2309], ["Cl", "8h", 0.2623, 0.2623, 0]], "relaxed_in": "r²SCAN+U+rVV10 (U = 3 eV on Cu)", "starting_structure": "a calculated one, made by putting other elements into a structure from the Materials Project or the Crystallography Open Database and relaxing it with the learned potential PET-OMat"}, "values": {"is_altermagnet": false, "largest_spin_moment_within_a_sphere_μB": 0.36}, "ground_state": {"method": "r²SCAN+U+rVV10", "program": "dft", "energy_above_hull_meV_per_atom": 11, "magnetic_order": "antiferromagnetic", "kind_of_order_is_decided_in_this_method": false}, "notes_on_the_results": {"notes": ["It isn't an altermagnet, since a translation takes one spin's atoms to the other's, which makes the two spins' bands the same at every k-point. None of the orders that were searched is one.", "The remaining notes are on the crystal's structure and ground state.", "The magnetic order is undecided, since the lowest states are too close to rank with confidence.", "The crystal comes out as a metal with its U, which suits insulators: a U favours moments, and an order of charges or orbitals that would open a gap can be missed."]}}